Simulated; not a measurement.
{"formula": "Ba3InBi3", "space_group": "Cmce", "property": "band gap", "method": {"name": "HSE06, without phonons or spin–orbit coupling, but for the values that name the coupling", "program": "dft", "known_error": "In our tests on 56 compounds of Tl, Pb or Bi, HSE06 without spin–orbit coupling missed the measured gap by 0.5 eV on average, and was usually too wide."}, "notes": ["The change that spin–orbit coupling makes to the gap is from HSE06 made self-consistent with it.", "In our tests on 16 gaps under 4 eV, HSE06 with the coupling was 0.2 eV narrower than measured on average, and it can be 1 eV narrower in an ionic crystal.", "The remaining notes are on the crystal's structure and ground state.", "The ground state's band edges weren't searched for again with spin–orbit coupling, so its gap with that may be too wide. The ground state's two gaps alone don't show whether spin–orbit coupling has inverted the bands."], "caution": "Some of these results are doubtful; see the notes after them.", "structure": {"cell": {"a": 21.884, "b": 7.394, "c": 14.504}, "sites": [["Ba", "8f", 0, 0.195, 0.1431], ["Ba", "16g", 0.1749, 0.2007, 0.8719], ["In", "8d", 0.4126, 0, 0], ["Bi", "8f", 0, 0.2164, 0.3893], ["Bi", "16g", 0.1622, 0.2173, 0.6256]], "relaxed_in": "r²SCAN+rVV10", "starting_structure": "a calculated one from the Alexandria database"}, "values": {"band_gap_eV": 0.47, "gap_type": "direct", "valence_top_at": "Γ", "conduction_bottom_at": "Γ", "least_direct_gap_eV": 0.47, "band_gap_with_spin_orbit_eV": 0.0}, "ground_state": {"method": "r²SCAN+rVV10", "program": "dft", "energy_above_hull_meV_per_atom": 5, "band_gap_eV": 0.27, "band_gap_with_spin_orbit_eV": 0.1, "magnetic_order": "none"}, "notes_on_the_results": {"notes": ["With the coupling, any gap is under 0.05 eV.", "The remaining notes are on the crystal's structure and ground state.", "The crystal lies 5 meV per atom above another structure of this formula, one built by analogy with a form of Ba₃InAs₃, in space group Pnma."]}, "run_times": {"this_property": ["HSE06 single point with band energies, 4 runs (28 atoms): from 33 s (6 k-points, bands at 2 k-points) to 74 s (12 k-points, bands at 4 k-points) on 32 vCPUs (AMD EPYC), summing to 3.8 min.", "HSE06+SOC single point (28 atoms, 12 k-points): 20 min on 8 vCPUs (AMD EPYC).", "HSE06+SOC single point with band energies (28 atoms, 12 k-points, bands at 4 k-points): 46 min on 8 vCPUs (Intel Xeon).", "Together these used 11 vCPU-hours."]}}